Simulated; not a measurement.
{"formula": "Ca4PtBiO", "space_group": "I4mm", "property": "plasma frequency and Fermi velocity", "method": {"name": "r²SCAN+rVV10", "program": "The DFT code and BoltzTraP2 26.3.1", "known_error": "In our tests on 28 metals, its plasma frequencies missed the measured ones by 13% in the median and were mostly too high, most of all in the magnets Fe and FeSn, at 1.7 and 2.6 times the measured."}, "notes": ["BoltzTraP2 interpolated the bands from 117 irreducible k-points. The sums over the Fermi surface are at 300 K, without spin–orbit coupling. The plasma frequency is Drude's, unscreened. All electrons are taken to have one mean free path λ, which isn't calculated. Correlations that make electrons heavier are left out."], "structure": {"cell": {"a": 4.61, "c": 15.936}, "sites": [["Ca", "2a", 0, 0, 0], ["Ca", "2a", 0, 0, 0.3502], ["Ca", "4b", 0, 0.5, 0.1552], ["Pt", "2a", 0, 0, 0.5288], ["Bi", "2a", 0, 0, 0.8008], ["O", "2a", 0, 0, 0.1459]], "relaxed_in": "r²SCAN+rVV10", "starting_structure": "a calculated one from the Alexandria database"}, "values": {"plasma_frequency_eV": 2.36, "rms_fermi_velocity_1e5_m_per_s": 3.7, "resistivity_times_mean_free_path_1e-16_ohm_m2": 35.7, "lowest_plasma_frequency_eV": 1.02, "highest_plasma_frequency_eV": 2.8, "resistivity_times_mean_free_path_along_best_axis_1e-16_ohm_m2": 26.2, "resistivity_times_mean_free_path_along_worst_axis_1e-16_ohm_m2": 130}, "ground_state": {"method": "r²SCAN+rVV10", "program": "dft", "energy_above_hull_meV_per_atom": 106, "magnetic_order": "none"}, "notes_on_the_results": {"notes": ["The plasma frequency is 2.80 eV in the ab plane and 1.02 along c, with a root mean square of 2.36. On their own k-mesh, these sums have 0.38 states per eV and atom at the Fermi level.", "The resistivity times λ is 26.2 × 10⁻¹⁶ Ω m² in the ab plane and 130 along c, with a harmonic mean of 35.7."]}, "run_times": {"this_property": ["r²SCAN+rVV10 single point with band energies (7 atoms, 288 k-points, bands at 48 k-points): 23 s on 4 vCPUs (Intel Xeon).", "r²SCAN+rVV10 single point with band energies, 2 runs (7 atoms, 288 k-points): 7 s (bands at 117 k-points) and 8 s (bands at 320 k-points) on 16 vCPUs (AMD EPYC).", "BoltzTraP2, band interpolation and Boltzmann transport, 2 runs (7 atoms, 2 bands): 3 s (48 irreducible k-points) and 3 s (117 irreducible k-points) on 4 vCPUs (AMD EPYC).", "Together these used 5.9 vCPU-minutes."]}}